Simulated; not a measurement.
{"formula": "NbCo2Rh", "space_group": "P4/mmm", "property": "relaxed structure and formation energy", "method": {"name": "r²SCAN", "program": "dft", "known_error": "On magnetic metals in our tests, it missed measured formation enthalpies by 0.08 eV per atom and volumes by 2% on average. Its competing phases and elements may have used any of our builds. Put on one zero, their energies agreed within 0.13 meV per atom in nine of ten, but about one magnetic run in fifty ended in another state."}, "notes": ["A learned potential took the relaxation's first steps, and DFT finished it. No distortion of lower symmetry was looked for, except any that an order of spins or orbitals brings, so the crystal may be unstable against one.", "The hull is built from a list of measured and predicted phases of these elements, in the same method. Most of those were relaxed by a learned potential and then loosely by DFT, which in a few left the potential's cell as it was.", "In our tests the cohesive energies of 22 transition metals missed by 0.4 eV per atom on average, and a compound carries its elements' errors in proportion.", "The states at the Fermi level are averaged over about 0.1 eV.", "The formation energy is relative to bcc Nb, ferromagnetic fcc Co (lower in r²SCAN than its usual form) and fcc Rh.", "Our list of phases has no other structure of this formula, so none was compared.", "r²SCAN puts the magnetic metals Cr, Fe and Co too low in energy beside many of their compounds, so one that has been made can seem unstable, most of all where that element is among its competing phases. In our tests, the formation energies of CoSb, Co₂P, Zr₂Co, HfCo₂, FeGe, FeSi and Cr₃Si lay about 0.1 to 0.2 eV per atom above measured ones, but those of Pt's alloys with Cr or Fe (CrPt₃, FePt, FePt₃ and Fe₃Pt) lay about as far below.", "r²SCAN can give a metal moments that are too large, or that the real one lacks, and can choose the wrong order."], "structure": {"cell": {"a": 3.705, "c": 3.79}, "sites": [["Nb", "1a", 0, 0, 0], ["Co", "2e", 0, 0.5, 0.5], ["Rh", "1c", 0.5, 0.5, 0]], "relaxed_in": "r²SCAN", "before_relaxation": {"source": "a calculated one from the Alexandria database", "space_group": "P4/mmm", "cell": {"a": 3.763, "c": 3.697}, "sites": [["Nb", "1a", 0, 0, 0], ["Co", "2e", 0, 0.5, 0.5], ["Rh", "1c", 0.5, 0.5, 0]]}}, "values": {"formation_energy_eV_per_atom": -0.195, "energy_above_hull_meV_per_atom": 42, "cohesive_energy_eV_per_atom": 5.53, "band_gap_eV": 0.0, "states_at_fermi_level_per_eV_per_atom": 0.65, "unenhanced_sommerfeld_coefficient_mJ_per_K2_per_mol_of_atoms": 1.53, "density_g_per_cm3": 10.02, "volume_Å3_per_atom": 13.0, "magnetic_order": "ferromagnetic", "kind_of_order_is_decided_in_this_method": true, "net_moment_μB_per_formula_unit": 1.79, "dimensions_of_bonding": 3, "is_polar": false, "nearest_neighbours_Å": {"Co–Co": 2.62, "Nb–Rh": 2.62}, "neighbours": {"Nb": "4 Rh at 2.62 Å and 8 Co at 2.65 Å [cuboctahedron]", "Co": "4 Co at 2.62 Å, 4 Nb at 2.65 Å and 4 Rh at 2.65 Å [cuboctahedron]", "Rh": "4 Nb at 2.62 Å and 8 Co at 2.65 Å [cuboctahedron]"}, "shortest_distances_of_other_pairs_Å": {"Nb–Nb": 3.7, "Rh–Rh": 3.7}, "lowest_mixture_of_other_formulas": [{"formula": "NbCo", "space_group": "Pm-3m", "share_of_atoms": 0.333, "formation_energy_eV_per_atom": -0.127, "structure_is_from": "the Materials Project"}, {"formula": "NbRh3", "space_group": "P6_3/mmc", "share_of_atoms": 0.333, "formation_energy_eV_per_atom": -0.582, "structure_is_from": "the Materials Project"}, {"formula": "Co", "share_of_atoms": 0.333}], "energy_above_that_mixture_meV_per_atom": 42}, "run_times": {"relaxation_and_ground_state": ["The learned potential PET-OMat, first guess at the structure, which DFT may not use (4 atoms): 8 s on 4 vCPUs (Intel Xeon).", "r²SCAN single point, 2 runs (4 atoms, spin-polarised): 8 s (180 k-points) and 17 s (864 k-points, light settings) on 4 vCPUs (AMD EPYC).", "r²SCAN relaxation (4 atoms, 686 k-points, spin-polarised, 8 steps): 18 s on 4 vCPUs (AMD EPYC).", "r²SCAN relaxation, 5 runs (spin-polarised): from 10 s (4 atoms, 686 k-points, 6 steps) to 68 s (16 atoms, 972 k-points, 6 steps) on 16 vCPUs (AMD EPYC), summing to 2.5 min.", "r²SCAN single point, 12 runs: from 6 s (4 atoms, 864 k-points, light settings) to 38 s (16 atoms, 216 k-points, spin-polarised, light settings) on 4 vCPUs (AMD EPYC), summing to 4.0 min.", "r²SCAN single point, 2 runs (16 atoms, spin-polarised): 17 s (256 k-points, light settings) and 39 s (972 k-points) on 16 vCPUs (AMD EPYC).", "r²SCAN single point with band energies (4 atoms, 3,888 k-points, bands at 356 k-points, spin-polarised): 9 s on 16 vCPUs (AMD EPYC).", "Together these used 77 vCPU-minutes."]}}